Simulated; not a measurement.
{"film": "amorphous Ga₂O₃", "defect": "an oxygen vacancy", "series": "Oxygen vacancies in amorphous Ga₂O₃, from site to site", "method": "Plane-wave PAW DFT in our DFT code, at the one k-point (¼, ¼, ¼) and at the film's own fixed lattice. r²SCAN found the structures, with the middle of a smooth cutoff at 330 eV in the searches and then at 540 eV. HSE06, DD-PBE0 and HISS are single points at those structures, at 510 eV. DD-PBE0 has 1/ε∞ = 0.307 of exact exchange, by the film's calculated ε∞, and HISS is a double range-separated hybrid. An even number of electrons was relaxed without spin, and then tested for a lower magnetic state in r²SCAN, but in the hybrids only at saddles with a narrow gap. \"HSE06, relaxed\" is no single point, but has each structure converged again in HSE06. At each charge DFT relaxed starting structures about the site, and for a full shell that stayed there a learned potential proposed more. The lowest form at the site was taken, which needn't be the lowest in the cell. Where hops were searched, it then settled, step by step, into any lower minimum that it reaches with its electrons kept, either over less than 0.2 eV or, if that minimum is no hop away, by a way no higher than its lowest hop. Values are for the settled form unless they say otherwise. A vacancy lies at that O site of the perfect film which is left over when all O are matched to those by the least movement, so it can move while trapped electrons stay on some of the same metals. An ionised one often settles at another site, and its main level then includes that move. Annealing, which wasn't done, would let an ionised one find lower sites and the glass close up further about it, and so raise its levels. A formation energy has the Fermi level at the conduction edge, counts O from ½O₂ and H from ½H₂ at rest, and has Kumagai and Oba's correction for a charge's images. A level (q/q′) is the Fermi level at which those charges tie. Levels are counted from the same method's conduction edge in the perfect cell, with its atoms at rest, so a negative one is in the gap and a positive one in the band. That edge is at Γ, from a 2×2×2 mesh. Electrons that spread over more than a quarter of the atoms are the band's, and give no value. Atoms' shares and charges, lengths and harmonic wavenumbers are r²SCAN's. A free energy adds the ideal gas and three modes for each atom that comes or goes, and no other change in the film's vibrations or edges. To see whether the glass itself had relaxed, each full shell's form was undone, with any missing O put back in the best of up to 25 holes. A form one hop away wasn't, and may include such a gain. It's the end of one of the lowest few hops, and others may end lower. In, Ga and Zn count as bonded to O within 2.65, 2.35 and 2.5 Å, and to H within 2.45, 2.2 and 2.25. A bond to O is broken or made if it passes that by 0.15 Å on both sides. Coordinates are in Å from the O, the vacant site, the H or the middle of two H.", "film's_making": "The film is modelled by 8 cubic, periodic and stoichiometric cells of 180 atoms, with no surface and no hydrogen of their own. A learned potential cooled each from a melt, at 10 K/ps from 1,900 to 700 K, at no pressure. r²SCAN relaxed the cells to zero pressure, though a cube keeps a shear stress of about 1 GPa, and aged them: it put a vacancy (neutral, and +2) or a proton at each O, or a hydride beside each metal atom, relaxed, undid that and relaxed again, and kept any form that was over 0.04 eV lower with no O–O or metal–metal bond. A wider search can still find lower ones. A sputtered or ALD film isn't made so, and its structure may differ.", "known_errors": "At 34 sites r²SCAN's search was repeated with twice the effort and another seed. Of their 60 forms, 49 kept their energy within 0.05 eV. Seven came out lower, by up to 0.4 eV (about 30% of r²SCAN's gap), and four higher, by up to 0.75. Forms in five compositions were relaxed again in cells eight times as large, in r²SCAN at the lower cutoff and with no new search. Some bare vacancies then gave their electrons to the band, and fell by 0.4 to 1.5 eV (30% of r²SCAN's gap or more), so the small cell can hold forms that a film wouldn't. They were all three neutral ones whose filled level lay within 0.3 eV of the conduction edge, three of 13 from there to 0.7, and seven of nine at +1 within 0.6, but none of 13 deeper forms. With electrons kept at the defect, 39 levels moved by 0.05 eV (root mean square; 4% of that gap), and 81 formation energies by 0.06, but 20 others, in which more than five atoms move over 0.5 Å, by 0.18 (15%). At the same structures, 16 r²SCAN levels differed in VASP by 0.04 eV, and 40 formation energies by 0.07 (root mean squares; 3 and 5% of the gap). From each method's conduction edge, 29 levels lay on average 0.57 eV higher in r²SCAN than in the RPA with G₀W₀'s edge, and 0.40 higher in HSE06 (19 and 14% of G₀W₀'s gap). DD-PBE0's and HISS's differed from the RPA's by 2 and 5% of it (root mean squares), though their gaps are 17% wider. Where the ionised vacancy barely stays at its site, how far it settles depends on the search. ", "lab_check": "We found no measured thermodynamic level or formation energy of this defect in an amorphous film, so those and their trends with composition are unchecked. In crystalline ZnO, each method makes the vacancy deep, with no stable +1 charge, as is observed. Its filled level's depth there was 32% (1.0 eV) less than its absorption peak's energy in HSE06, which misses our bar of 0.8 eV, and 9 to 11% less in DD-PBE0 and HISS. With no bar set, 53 neutral vacancies' filled levels in amorphous InGaZnO₄ were compared with the mean optical depths of states in two sorts of transistor, which were put down to vacancies only by comparison with DFT. On average HSE06's were 17 and 31% too shallow, DD-PBE0's 36 and 13% too deep, and HISS's within 15%. HSE06's gap of amorphous InGaZnO₄ is 21% under measured ones, and DD-PBE0's and HISS's are 8 to 9% over.", "cell": {"atoms": "Ga72 O108", "side_Å": 12.74, "film's_density_g/cm³": 5.26}, "site": "cell 3, site 148 (Ga3), an O that was chosen at random, apart from its cell's others", "that_O_in_the_perfect_film": {"its_metals_(and_how_many_O_each_has)": "Ga at 1.81 Å (4 O), Ga at 1.88 Å (4 O), Ga at 1.99 Å (5 O)", "Bader_charge_e": -1.31, "electron's_potential_energy_over_the_mean_at_O_eV": -0.35, "atoms_within_3.5_Å_xyz": "O 0.00 0.00 0.00; Ga -1.08 1.24 -0.75; Ga 0.95 -1.20 -1.09; Ga -0.08 0.33 1.96; O 1.05 1.85 1.66; O -1.77 -0.54 2.03; O 0.79 -0.33 -2.74; O 1.20 -0.95 2.43; O -1.89 -1.97 -0.99; O 2.70 -0.56 -1.19; O -2.36 1.84 0.58; O -2.04 0.66 -2.22; O 1.85 2.23 -1.23; O 0.69 -2.97 -0.94; Ga -2.53 -1.79 0.81; O -0.83 3.04 -1.13; Ga 2.64 2.12 0.47"}, "cell's_gap_eV": {"r²SCAN": 2.41, "HSE06": 3.58, "DD-PBE0": 4.88, "HISS": 4.64, "HSE06, relaxed": 3.61}, "calculated_static_permittivity_in_the_correction": 11.1, "charges": [{"charge": "+2", "starting_structures": "25, of which 16 went to another place or bonding", "has_settled_at_another_O_site": {"its_metals_(and_how_many_O_each_has)": "Ga at 1.91 Å (5 O), Ga at 1.92 Å (4 O), Ga at 2.01 Å (5 O)", "Bader_charge_e": -1.32, "electron's_potential_energy_over_the_mean_at_O_eV": 0.17}, "from_the_chosen_site_Å": 2.69, "film's_change": {"furthest_move": "Ga by 1.89 Å", "move_over_0.5_Å": "1 Ga and 7 O", "bonds_broken": "6 Ga–O", "bonds_made": "5 Ga–O"}, "atoms_within_3.5_Å_xyz": "O -0.68 -0.77 -0.99; Ga 1.39 0.06 -1.32; O 1.30 1.47 -0.11; Ga -1.20 -1.66 0.52; Ga 1.12 1.16 1.69; O 1.73 -0.55 1.88; O 2.11 -1.55 -0.70; O -1.66 -0.74 2.16; Ga -2.06 -0.40 -2.15; O 0.09 -2.92 0.88; Ga 1.84 -2.26 1.03; O 0.70 0.43 -3.03; O -0.17 2.02 2.63", "formation_energy_eV": {"r²SCAN": 4.88, "HSE06": 5.18, "DD-PBE0": 6.3, "HISS": 6.17, "HSE06, relaxed": 5.23}, "of_which_the_images'_correction_in_r²SCAN_eV": 0.35, "a_lower_form_one_hop_away": {"hop": "the vacancy moves", "barrier_in_r²SCAN_eV": 0.77, "formation_energy_eV": {"r²SCAN": 3.91, "HSE06": 4.11, "DD-PBE0": 5.16, "HISS": 4.93, "HSE06, relaxed": 4.17}}, "formation_energy_at_the_chosen_site,_before_it_settles_eV": {"r²SCAN": 4.9, "HSE06": 5.23, "DD-PBE0": 6.36, "HISS": 6.26, "HSE06, relaxed": 5.29}}, {"charge": "+1", "starting_structures": "5, of which 1 gave electrons to the conduction band", "trapped_electrons": {"of_the_highest_filled_level": "Ga with 3 O has 45% (and gains 0.57 e)"}, "film's_change": {"furthest_move": "Ga by 1.92 Å", "move_over_0.5_Å": "1 Ga and 2 O", "bonds_broken": "1 Ga–O", "bonds_made": "2 Ga–O"}, "trapped_electrons'_Kohn–Sham_level_eV": {"r²SCAN": -1.63, "HSE06": -2.29, "DD-PBE0": -3.45, "HISS": -3.02, "HSE06, relaxed": -2.28}, "formation_energy_eV": {"r²SCAN": 5.29, "HSE06": 5.47, "DD-PBE0": 6.11, "HISS": 6.26, "HSE06, relaxed": 5.49}, "of_which_the_images'_correction_in_r²SCAN_eV": 0.1}, {"charge": "0", "starting_structures": "28, of which 5 gave electrons to the conduction band", "trapped_electrons": {"of_the_highest_filled_level": "Ga with 3 O has 23% (and gains 0.75 e), Ga with 3 O has 15% (and gains 0.46 e)", "closest_of_those_metals": "Ga–Ga at 2.58 Å, against 3.19 in the perfect film"}, "film's_change": {"furthest_move": "O by 0.50 Å", "bonds_broken": "2 Ga–O"}, "atoms_within_3.5_Å_xyz": "Ga -0.84 0.96 -0.75; Ga 0.75 -1.05 -1.06; Ga -0.16 0.44 2.18; O 0.98 1.80 1.58; O -1.76 -0.55 2.04; O 1.14 -0.91 2.39; O -1.89 -1.90 -0.96; O 2.58 -0.52 -1.13; O -2.24 1.69 0.57; O 0.81 -0.33 -2.81; O -2.03 0.63 -2.21; O 0.62 -2.89 -0.93; O -0.67 2.85 -1.14; O 1.96 2.26 -1.27; Ga -2.58 -1.80 0.82; Ga 2.73 2.14 0.41", "trapped_electrons'_Kohn–Sham_level_eV": {"r²SCAN": -2.21, "HSE06": -2.98, "DD-PBE0": -4.14, "HISS": -3.7, "HSE06, relaxed": -3.01}, "formation_energy_eV": {"r²SCAN": 4.25, "HSE06": 4.08, "DD-PBE0": 4.2, "HISS": 4.48, "HSE06, relaxed": 4.08}}], "level_(+2/0)_from_the_conduction_edge_eV": {"r²SCAN": -0.31, "HSE06": -0.55, "DD-PBE0": -1.05, "HISS": -0.85, "HSE06, relaxed": -0.58}, "that_level_with_the_lower_forms_one_hop_away_eV": {"r²SCAN": 0.17, "HSE06": -0.01, "DD-PBE0": -0.48, "HISS": -0.22, "HSE06, relaxed": -0.05}, "stable_charge_at_the_conduction_edge,_before_any_hop": {"r²SCAN": "0", "HSE06": "0", "DD-PBE0": "0", "HISS": "0", "HSE06, relaxed": "0"}, "those_methods_agree_on_it": true, "levels_with_every_charge_at_the_chosen_site_eV": {"(+2/0)": {"r²SCAN": -0.33, "HSE06": -0.57, "DD-PBE0": -1.08, "HISS": -0.89, "HSE06, relaxed": -0.61}, "(+2/+1)": {"r²SCAN": 0.39, "HSE06": 0.24, "DD-PBE0": -0.25, "HISS": 0.0, "HSE06, relaxed": 0.2}, "(+1/0)": {"r²SCAN": -1.04, "HSE06": -1.39, "DD-PBE0": -1.91, "HISS": -1.78, "HSE06, relaxed": -1.41}}, "correlation_energy_U_there,_the_second_electron's_level_less_the_first's_eV": {"r²SCAN": -1.43, "HSE06": -1.62, "DD-PBE0": -1.65, "HISS": -1.77, "HSE06, relaxed": -1.61}, "notes": ["At charge +2, the film doesn't go back once the defect is undone, but in r²SCAN stays 1.20 eV over where it began.", "In r²SCAN, the other charge is the stable one after that hop."], "note_on_the_runs": "A run of rough relaxations has up to four, with the time of all and the steps of the longest.", "run_times": ["rough r²SCAN relaxations of a search, in our DFT code, 33 runs (179 to 180 atoms): 42 to 693 s each on 8 vCPUs (AMD EPYC, Intel Xeon).", "relaxations with a learned potential, and not DFT, 2 runs (179 atoms): 7 to 8 s each on one shared H100.", "r²SCAN relaxation and single point, in our DFT code, 6 runs (179 to 180 atoms): 195 to 347 s each on 8 vCPUs (AMD EPYC, Intel Xeon).", "single points in HSE06, DD-PBE0, HISS, with the search for lower states, in our DFT code, 5 runs (179 to 180 atoms): 33 to 67 s each on one H200.", "HSE06 relaxation and single point, in our DFT code, 5 runs (179 to 180 atoms): 18 to 35 s each on one H200.", "rough r²SCAN relaxations of a search, in our DFT code, 3 runs (179 atoms): 351 to 404 s each on 4 vCPUs (AMD EPYC).", "the molecule O₂ in each method, in our DFT code (2 atoms): 46 s on one H200.", "r²SCAN force constants by finite differences, in our DFT code (180 atoms): 296 s on 8 vCPUs (AMD EPYC).", "single points in r²SCAN, HSE06, DD-PBE0, HISS, with the search for lower states, in our DFT code (180 atoms): 117 s on one H200.", "single points in HSE06, with the search for lower states, in our DFT code (180 atoms): 40 s on one H200."]}